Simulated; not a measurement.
{"formula": "KZrVO5", "space_group": "C2/c", "property": "effective masses", "method": {"name": "r²SCAN without spin–orbit coupling or phonons, as the bare bands' conductivity masses, averaged over each edge's carriers at 300 K", "program": "The DFT code and BoltzTraP2 26.3.1", "known_error": "In our tests against HSE06 with spin–orbit coupling, r²SCAN's mean masses were 8% off for the electrons of 12 semiconductors and 13% off for the holes of nine, which were mostly too light."}, "notes": ["A carrier's mass is the harmonic mean over directions.", "The distance to the next band is the least at one k-point, among the states within 0.1 eV of the edge.", "Coordinates of k are in the reciprocal axes of the conventional cell.", "The remaining notes are on the crystal's structure and ground state.", "In a chromate or an alkali metal's vanadate, the gap in r²SCAN can be too wide, as four were by 15 to 23% in our tests."], "values": {"electron_mass_mₑ": 1.3, "electron_masses_by_direction_mₑ": {"at 13° from [101]": 0.89, "along b": 1.3, "at 10° from [10−1]": 2.5}, "electron_density_of_states_mass_mₑ": 1.4, "effective_density_of_conduction_states_at_300_K_per_cm3": 4.3e+19, "conduction_bottom_at": "zone-boundary point k = (0, 1, 0)", "distance_to_the_next_conduction_band_eV": 0.24, "hole_mass_mₑ": 0.87, "hole_masses_by_direction_mₑ": {"along c": 0.29, "along b": 26, "normal to the bc plane": 44}, "hole_density_of_states_mass_mₑ": 4.2, "effective_density_of_valence_states_at_300_K_per_cm3": 2.1e+20, "valence_top_at": "zone-boundary point k = (0, 1, 0)", "distance_to_the_next_valence_band_eV": 0.39}, "structure": {"cell": {"a": 7.23, "b": 9.51, "c": 7.654, "beta": 114.67}, "sites": [["K", "4e", 0, 0.3297, 0.25], ["Zr", "4a", 0, 0, 0], ["V", "4e", 0, 0.6851, 0.25], ["O", "4e", 0, 0.062, 0.25], ["O", "8f", 0.0859, 0.2089, 0.6172], ["O", "8f", 0.1905, 0.4228, 0.8975]], "relaxed_in": "r²SCAN", "starting_structure": "a calculated one from the Alexandria database"}, "ground_state": {"method": "r²SCAN", "program": "dft", "energy_above_hull_meV_per_atom": 28, "magnetic_order": "none"}, "run_times": {"this_property": ["r²SCAN single point with band energies, 5 runs (16 atoms, 45 k-points): from 5 s (bands at 72 k-points) to 30 s (bands at 320 k-points) on 16 vCPUs (Intel Xeon), summing to 69 s.", "BoltzTraP2, band interpolation and Boltzmann transport (16 atoms, 5 bands, 587 irreducible k-points): 8 s on 4 vCPUs (AMD EPYC).", "Together these used 19 vCPU-minutes."]}}